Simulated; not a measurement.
{"formula": "CrNbN", "space_group": "P4/nmm", "property": "Raman spectrum", "method": {"name": "harmonic modes at Γ, from force constants by displacements in r²SCAN", "program": "The DFT code, with our own scripts for the modes and their symmetries", "known_error": "In our tests on 8 metals, half of 23 measured Raman lines were met within 2.1%, but three were 13 to 15% off."}, "notes": ["Only a few kinds of bond are examined in naming a mode's motion, so it may also stretch others.", "The lines' areas aren't calculated.", "Scattering by magnons is left out.", "The k-points can move a metal's low modes far: in our tests a denser mesh raised one by half in one metal, and made a large imaginary one real in another.", "The remaining notes are on the crystal's structure and ground state.", "r²SCAN can give a metal moments that are too large, or that the real one lacks, and can choose the wrong order.", "r²SCAN puts the magnetic metals Cr, Fe and Co too low in energy beside many of their compounds, so this crystal's energy above the hull may be too high."], "caution": "Some of these results are doubtful; see the notes after them.", "values": {"lines_allowed_by_symmetry": 6, "strongest_line_cm-1": null, "strongest_line_percent_of_area": null, "strongest_line_efficiency_1e-9_per_cm_per_sr": null, "total_efficiency_1e-9_per_cm_per_sr": null, "lines": [{"frequency_cm-1": 139, "symmetry": "Eg", "kinetic_energy_and_motion": "Nb 87%"}, {"frequency_cm-1": 203, "symmetry": "A1g", "kinetic_energy_and_motion": "Nb 90%"}, {"frequency_cm-1": 263, "symmetry": "Eg", "kinetic_energy_and_motion": "Cr 95%"}, {"frequency_cm-1": 339, "symmetry": "A1g", "kinetic_energy_and_motion": "Cr 79%"}, {"frequency_cm-1": 553, "symmetry": "Eg", "kinetic_energy_and_motion": "N 92%; stretches Nb–N"}, {"frequency_cm-1": 563, "symmetry": "A1g", "kinetic_energy_and_motion": "N 88%; stretches Cr–N and Nb–N"}], "optical_modes_by_where_symmetry_allows_them": {"Raman": "3A1g + 3Eg", "infrared": "2A2u + 2Eu"}}, "structure": {"origin_choice": 2, "cell": {"a": 3.027, "c": 7.405}, "sites": [["Cr", "2c", 0.25, 0.25, 0.0895], ["Nb", "2c", 0.25, 0.25, 0.6745], ["N", "2c", 0.25, 0.25, 0.3636]], "relaxed_in": "r²SCAN", "starting_structure": "a measured one from the Crystallography Open Database"}, "ground_state": {"method": "r²SCAN", "program": "dft", "energy_above_hull_meV_per_atom": 70, "magnetic_order": "antiferromagnetic"}, "notes_on_the_results": {"notes": ["In r²SCAN the crystal has no gap, so any laser would be in resonance.", "A separate calculation of its harmonic spectrum, by frozen waves, found no imaginary mode at its own wavevectors."]}, "run_times": {"this_property": ["r²SCAN finite-difference Γ-point phonons with their ground state (12 atoms, 676 k-points, spin-polarised): 9.0 min on 16 vCPUs (AMD EPYC)."]}}